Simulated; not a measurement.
{"formula": "KGdP4O12", "space_group": "P2_1", "property": "refractive index and optical absorption", "method": {"name": "r²SCAN by independent particles, moved to HSE06's gap, without excitons, local fields, phonons or spin–orbit coupling", "program": "dft", "known_error": "We have no test on magnets, and in our tests on 54 other crystals with direct gaps over 1.2 eV, it missed the refractive index measured below the gap by 3% on average."}, "notes": ["In a magnet one shift for all transitions is crude, and those within an ion's own shell, which colour many such crystals, are missing. r²SCAN misplaces the f levels of Gd, so the transitions from or to them are unreliable.", "The onsets share the error of HSE06's gap. In our tests on 19 crystals other than halides to which it gave over 6 eV, HSE06 missed the measured gap, mostly an edge of absorption, by 0.65 eV on average, and was usually too narrow.", "Coordinates of k are in the reciprocal axes of the conventional cell.", "The remaining notes are on the crystal's structure and ground state.", "The gap in r²SCAN is typically 20 to 30% too narrow, by our tests.", "r²SCAN can choose the wrong magnetic order, or give one to a crystal that really has none."], "caution": "The crystal's structure or ground state is in some doubt; see the notes after the results.", "values": {"refractive_index_at_long_wavelengths": 1.57, "electronic_permittivity": 2.47, "refractive_index_at_589_nm": 1.58, "birefringence_at_long_wavelengths": 0.007, "birefringence_at_589_nm": 0.008, "abbe_number": 94, "onset_of_direct_absorption_at_1_per_μm_eV": 7.5, "onset_above_band_gap_eV": 0.11, "onset_of_direct_absorption_at_10_per_μm_eV": 9.84, "direct_absorption_at_589_nm_per_μm": 0, "efficiency_of_an_ideal_solar_cell_0.5_μm_thick_by_direct_absorption_percent": 0.0}, "structure": {"cell": {"a": 7.262, "b": 8.377, "c": 7.925, "beta": 91.75}, "sites": [["K", "2a", 0.2321, -0.0005, 0.28], ["Gd", "2a", 0.2637, 0.3146, 0.7572], ["P", "2a", 0.0644, 0.9388, 0.9033], ["P", "2a", 0.1174, 0.5673, 0.3995], ["P", "2a", 0.4, 0.7332, 0.9003], ["P", "2a", 0.4989, 0.4642, 0.3803], ["O", "2a", 0.0299, 0.7219, 0.3519], ["O", "2a", 0.038, 0.4286, 0.278], ["O", "2a", 0.0714, 0.41, 0.9628], ["O", "2a", 0.1101, 0.5106, 0.5768], ["O", "2a", 0.1818, 0.0831, 0.9272], ["O", "2a", 0.188, 0.7823, 0.8847], ["O", "2a", 0.3261, 0.5774, 0.3431], ["O", "2a", 0.3325, 0.0656, 0.6141], ["O", "2a", 0.4147, 0.5715, 0.8252], ["O", "2a", 0.4669, 0.3634, 0.5316], ["O", "2a", 0.4701, 0.7625, 0.0763], ["O", "2a", 0.4908, 0.3575, 0.2141]], "relaxed_in": "r²SCAN", "starting_structure": "a calculated one from the Materials Project"}, "ground_state": {"method": "r²SCAN", "program": "dft", "energy_above_hull_meV_per_atom": 0, "magnetic_order": "ferromagnetic", "kind_of_order_is_decided_in_this_method": false}, "notes_on_the_results": {"notes": ["Every transition is moved up by 2.37 eV, which makes the least direct gap 7.42 eV, as in HSE06. The band gap in HSE06 is 7.39 eV, and without phonons nothing is absorbed between the two.", "The transition across r²SCAN's least direct gap, at the zone-boundary point k = (0.5, 0, −0.5), is weak: its Kane energy 2|p|²/m is 0.05 eV, as a mean over polarisations. Several states lie at each end, and the Kane energy is summed over those at one end. The first transition at that point whose mean Kane energy is 1 eV or more lies 2.93 eV higher.", "The polarisations' onsets lie close together: their spread, from where one reaches 1 per μm to where all do, is 0.08 eV.", "Up to 14 eV, the mean ε₂, smoothed by 0.1 eV, has a peak of 3.0 at 12.0 eV.", "The remaining notes are on the crystal's structure and ground state.", "The magnetic order is undecided, since the lowest states are too close to rank with confidence."]}, "run_times": {"this_property": ["HSE06 single point with band energies (36 atoms, 16 k-points, bands at 4 k-points, spin-polarised): 91 s on 16 vCPUs (AMD EPYC).", "r²SCAN single point with independent-particle optics (36 atoms, 96 k-points, 48-point k-mesh for the optics, 255 bands, k·p interpolation between the k-points, spin-polarised): 4.6 min on 16 vCPUs (Intel Xeon).", "r²SCAN single point with independent-particle optics (36 atoms, 96 k-points, 1 k-point for the optics, 91 empty bands, spin-polarised): 3.6 min on 16 vCPUs (AMD EPYC).", "Together these used 2.6 vCPU-hours."]}}